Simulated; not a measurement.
{"formula": "Au6InSn", "space_group": "P4/mmm", "property": "Bader charges", "method": {"name": "r²SCAN, with Bader's analysis of the density", "program": "our DFT code", "known_error": "In our tests on over 100 crystals, our DFT code's and VASP's mean charges of an element differed by 0.01 e in the median, and by about 0.3 e at most, in perchlorates, where our DFT code's match a calculation with all the electrons."}, "notes": ["A Bader charge is not an oxidation state: in a salt it's usually smaller, and in an alloy it also counts how the atoms share the space.", "Our own script averages the atoms' charges, and gives any maximum of the density on a bond between two like atoms of a non-metal or metalloid to those atoms.", "Electrons between the atoms, as in an electride, count as an atom's unless the density has a maximum there.", "The values leave out spin–orbit coupling."], "caution": "The crystal's structure or ground state is in some doubt; see the notes after the results.", "values": {"mean_charges_e": {"Au": -0.28, "In": 0.93, "Sn": 0.78}, "mean_basin_volumes_Å3": {"Au": 19.4, "In": 15.4, "Sn": 17.5}}, "structure": {"cell": {"a": 4.198, "c": 8.488}, "sites": [["Au", "1a", 0, 0, 0], ["Au", "1b", 0, 0, 0.5], ["Au", "4i", 0, 0.5, 0.2457], ["In", "1c", 0.5, 0.5, 0], ["Sn", "1d", 0.5, 0.5, 0.5]], "relaxed_in": "r²SCAN", "starting_structure": "a calculated one from the Alexandria database"}, "ground_state": {"method": "r²SCAN", "program": "our DFT code", "energy_above_hull_meV_per_atom": 69, "magnetic_order": "none"}, "notes_on_the_results": {"notes": ["The remaining notes are on the crystal's structure and ground state.", "Another structure of this formula, one from Alexandria in space group I4/mmm, lies 31 meV per atom below the crystal."]}, "run_times": {"this_property": ["Our DFT code, r²SCAN single point with Bader charges (8 atoms, 576 k-points): 51 s on 4 vCPUs (Intel Xeon)."]}}